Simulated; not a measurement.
{"formula": "Ag5Hg4P8Cl5", "space_group": "C2/m", "property": "surface energy and band edges", "of": {"face": "(0 0 1)", "terminations": ["Ag, with 2 Cl at 0.19 Å beneath it as cut", "P, with 2 P at 0.36 Å beneath it as cut"]}, "method": {"name": "r²SCAN on a slab", "program": "dft"}, "notes": ["The cut breaks 5.0 Ag–P (2.41 to 2.45 Å) and 1.3 Ag–Cl (3.15 Å) bonds per nm², besides 5.0 Hg–Cl (3.16 Å) contacts, for the two new faces together.", "The slab's two sides differ, so its energy and stress are their means, and any pair of numbers is in the order of the terminations.", "The slab is bare and stoichiometric. A learned potential (PET-OMat) chose its cut.", "The values leave out spin–orbit coupling.", "The remaining notes are on the crystal's structure and ground state.", "r²SCAN puts Cu's and Ag's filled d levels too high, so such a compound's gap is typically 0.6 to 1.1 eV too narrow, and can close."], "caution": "Some of these results are doubtful; see the notes after them.", "values": {"mean_surface_energy_J_per_m2": null, "ionisation_energy_eV": null, "electron_affinity_eV": null}, "structure": {"cell": {"a": 14.527, "b": 11.011, "c": 6.302, "beta": 104.12}, "sites": [["Ag", "2a", 0, 0, 0], ["Ag", "4g", 0, 0.3553, 0], ["Ag", "4i", 0.2938, 0, 0.0547], ["Hg", "8j", 0.1542, 0.1716, 0.5321], ["P", "4i", 0.2595, 0, 0.6583], ["P", "4i", 0.3577, 0, 0.445], ["P", "8j", 0.0526, 0.3477, 0.4006], ["Cl", "2c", 0, 0, 0.5], ["Cl", "8j", 0.1395, 0.1656, 0.0239]], "relaxed_in": "r²SCAN", "starting_structure": "a calculated one from the Materials Project", "slab": {"atoms": 66, "thickness_A": 18.3, "surface_cell": {"a": 9.11, "b": 9.11, "gamma": 105.7}}}, "ground_state": {"method": "r²SCAN", "program": "dft", "energy_above_hull_meV_per_atom": 0, "magnetic_order": "none"}, "notes_on_the_results": {"notes": ["As cut, the slab has an electric field inside, from a polar cut or from charge that passes between its sides, and it wasn't relaxed. Another termination of this face needn't have one. Such a field tilts a slab's levels, and makes its energy depend on its thickness. So its figures are unreliable, and none is given as a value."], "on_the_method": {"known_error": "None applies, since it gives no value."}}, "run_times": {"this_property": ["The learned potential PET-OMat, first guess at the structure, which DFT may not use (22 atoms): 8 s on 4 vCPUs (Intel Xeon).", "The learned potential PET-OMat, screening and relaxations of candidate slabs, 4 runs: from 76 s (at most 128 atoms, 1 face) to 7.5 min (at most 128 atoms, 12 faces) on 16 vCPUs, summing to 18 min.", "r²SCAN single point, 21 runs: from 13 s (22 atoms, 80 k-points) to 8.6 min (110 atoms, 30 k-points, cell with vacuum) on 16 vCPUs, summing to 40 min.", "r²SCAN single point, 3 runs (22 atoms, 36 k-points): 24 to 26 s each on 4 vCPUs, summing to 74 s.", "r²SCAN relaxation in a fixed cell, 6 runs (cell with vacuum): from 45 s (44 atoms, 6 k-points, 17 steps) to 5.9 min (110 atoms, 12 k-points, 8 steps) on 16 vCPUs (AMD EPYC), summing to 16 min.", "r²SCAN single point with band energies, 2 runs (cell with vacuum): 7.0 min (132 atoms, 6 k-points, bands at 10 k-points) and 8.2 min (110 atoms, 30 k-points, bands at 14 k-points) on 16 vCPUs.", "r²SCAN single point with band energies, 2 runs (22 atoms, bands at 1 k-point): 15 s (18 k-points) and 20 s (36 k-points) on 4 vCPUs (AMD EPYC).", "HSE06 single point with band energies (22 atoms, 36 k-points, bands at 7 k-points): 61 s on 32 vCPUs (Intel Xeon).", "HSE06 single point, 2 runs (cell with vacuum): 4.1 min (88 atoms, 2 k-points) and 11 min (66 atoms, 6 k-points) on 16 vCPUs.", "Together these used 29 vCPU-hours.", "These runs were for 6 cuts of its faces together."]}}